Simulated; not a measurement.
{"formula": "Sc2Zr3Zn2", "space_group": "R3m", "property": "electric field gradients and quadrupole couplings", "method": {"name": "r²SCAN", "program": "dft", "known_error": "In our tests on 74 crystals, 83 quadrupole couplings of various elements lay typically 10% from the measured ones, and within 25% four times in five, though small ones can be far off."}, "notes": ["The gradients are for atoms at rest. Vzz is the tensor's principal value of largest size. A coupling is the size of eQVzz/h, for the isotope's tabulated quadrupole moment Q (Stone, IAEA, INDC(NDS)-0833, 2021). A site's number counts its element's sites in the structure's order."], "values": {"sites": {"Sc1": {"Vzz_1e21_V_per_m2": 0.95, "asymmetry": 0.0, "Vzz_axis": "along c", "isotope": "45Sc", "quadrupole_coupling_size_MHz": 5.05, "highest_NQR_line_MHz": 1.08}, "Sc2": {"Vzz_1e21_V_per_m2": -1.28, "asymmetry": 0.0, "Vzz_axis": "along c (towards a neighbouring Zn)", "isotope": "45Sc", "quadrupole_coupling_size_MHz": 6.8, "highest_NQR_line_MHz": 1.46}, "Zr1": {"Vzz_1e21_V_per_m2": -10.5, "asymmetry": 0.0, "isotope": "91Zr", "quadrupole_coupling_size_MHz": 44.8, "highest_NQR_line_MHz": 13.4}, "Zr2": {"Vzz_1e21_V_per_m2": -4.38, "asymmetry": 0.0, "isotope": "91Zr", "quadrupole_coupling_size_MHz": 18.6, "highest_NQR_line_MHz": 5.59}, "Zr3": {"Vzz_1e21_V_per_m2": -10.9, "asymmetry": 0.0, "isotope": "91Zr", "quadrupole_coupling_size_MHz": 46.2, "highest_NQR_line_MHz": 13.9}, "Zn1": {"Vzz_1e21_V_per_m2": -1.12, "asymmetry": 0.0, "isotope": "67Zn", "quadrupole_coupling_size_MHz": 3.31, "highest_NQR_line_MHz": 0.994}, "Zn2": {"Vzz_1e21_V_per_m2": -2.5, "asymmetry": 0.0, "isotope": "67Zn", "quadrupole_coupling_size_MHz": 7.38, "highest_NQR_line_MHz": 2.21}}}, "structure": {"cell": {"a": 4.823, "c": 21.583}, "sites": [["Sc", "3a", 0, 0, 0], ["Sc", "3a", 0, 0, 0.4255], ["Zr", "3a", 0, 0, 0.164], ["Zr", "3a", 0, 0, 0.5742], ["Zr", "3a", 0, 0, 0.8373], ["Zn", "3a", 0, 0, 0.2952], ["Zn", "3a", 0, 0, 0.7058]], "relaxed_in": "r²SCAN", "starting_structure": "a calculated one from the Open Quantum Materials Database"}, "ground_state": {"method": "r²SCAN", "program": "dft", "energy_above_hull_meV_per_atom": 62, "magnetic_order": "none"}, "notes_on_the_results": {"notes": ["At Zr1, Zr2, Zr3, Zn1 and Zn2, a coarser mesh of k-points may change the gradient by up to a quarter, or by 0.04 × 10²¹ V/m² where it is small."]}, "run_times": {"this_property": ["r²SCAN single point with electric field gradients (7 atoms, 2,916 k-points): 23 s on 16 vCPUs (Intel Xeon).", "r²SCAN single point with electric field gradients (7 atoms, 1,323 k-points): 29 s on 4 vCPUs (AMD EPYC).", "Together these used 8.1 vCPU-minutes."]}}